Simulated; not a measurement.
{"formula": "C7H7BO3", "space_group": "C2/c", "property": "relaxed structure and formation energy", "method": {"name": "r²SCAN+rVV10", "program": "dft", "known_error": "On molecular and organic crystals with hydrogen in our tests, none with a Hubbard U, it put 14 formation energies 0.1 eV per atom below their measured enthalpies, and made volumes 5% too small, on average. Its competing phases and elements may have used any of our builds. Put on one zero, their energies agreed within 0.13 meV per atom in nine of ten, but about one magnetic run in fifty ended in another state."}, "notes": ["The hull is built from a list of measured and predicted phases of these elements, in the same method. Most of those were relaxed by a learned potential and then loosely by DFT, which in a few left the potential's cell as it was.", "The formation energy leaves out zero-point energy, which matters with so much hydrogen.", "The cohesive energy is relative to free atoms, and not to free molecules.", "An organic compound can lie far above the hull and still keep, since its bonds change only over high barriers.", "The groups are judged by their atoms' distances, and leave out bonds to metals.", "A label such as C1 counts that element's sites, in the structure's order.", "The formation energy is relative to graphite, H₂ molecules, α-rhombohedral B and O₂ molecules.", "Our list of phases has no other structure of this formula, so none was compared.", "In a crystal of molecules, the gap in r²SCAN+rVV10 was typically 35 to 45% narrower than by G₀W₀ in our tests."], "structure": {"cell": {"a": 22.455, "b": 3.625, "c": 16.934, "beta": 102.75}, "sites": [["C", "8f", 0.1006, 0.14, 0.3094], ["C", "8f", 0.113, 0.182, 0.3933], ["C", "8f", 0.1275, 0.0541, 0.6834], ["C", "8f", 0.1444, 0.0022, 0.7705], ["C", "8f", 0.1712, 0.0797, 0.4367], ["C", "8f", 0.2022, 0.1025, 0.8155], ["C", "8f", 0.2154, 0.0593, 0.8985], ["H", "8f", 0.0203, 0.5143, 0.077], ["H", "8f", 0.0561, 0.2168, 0.2732], ["H", "8f", 0.0807, -0.0348, 0.6542], ["H", "8f", 0.1115, 0.3042, 0.5527], ["H", "8f", 0.1826, 0.1089, 0.5022], ["H", "8f", 0.2359, 0.2147, 0.785], ["H", "8f", 0.2398, 0.3655, 0.0664], ["B", "8f", 0.063, 0.339, 0.4356], ["O", "8f", 0.0078, 0.4344, 0.3894], ["O", "8f", 0.0727, 0.3859, 0.5179], ["O", "8f", 0.1607, 0.1939, 0.6427]], "relaxed_in": "r²SCAN+rVV10", "before_relaxation": {"source": "a measured one from the Crystallography Open Database", "space_group": "C2/c", "cell": {"a": 22.635, "b": 3.733, "c": 17.126, "beta": 102.05}, "sites": [["C", "8f", 0.1002, 0.1166, 0.3121], ["C", "8f", 0.1128, 0.1658, 0.3948], ["C", "8f", 0.1263, 0.0744, 0.6865], ["C", "8f", 0.1433, 0.0205, 0.7728], ["C", "8f", 0.1707, 0.0733, 0.4363], ["C", "8f", 0.2008, 0.1106, 0.8159], ["C", "8f", 0.2143, 0.0623, 0.8976], ["H", "8f", 0.016, 0.481, 0.0771], ["H", "8f", 0.0607, 0.184, 0.2805], ["H", "8f", 0.0849, 0.005, 0.6612], ["H", "8f", 0.1069, 0.314, 0.5495], ["H", "8f", 0.1824, 0.104, 0.4948], ["H", "8f", 0.2297, 0.203, 0.7871], ["H", "8f", 0.2456, 0.375, 0.0711], ["B", "8f", 0.0631, 0.3212, 0.4369], ["O", "8f", 0.0084, 0.4028, 0.3918], ["O", "8f", 0.0725, 0.3796, 0.5176], ["O", "8f", 0.1592, 0.1998, 0.6454]]}}, "values": {"formation_energy_eV_per_atom": -0.495, "energy_above_hull_meV_per_atom": 212, "cohesive_energy_eV_per_atom": 5.23, "band_gap_eV": 3.11, "gap_is_direct": false, "least_direct_gap_eV": 3.39, "density_g_per_cm3": 1.48, "volume_Å3_per_atom": 9.34, "magnetic_order": "none", "covalent_groups_of_non_metals_per_formula_unit": {"C7H7BO3": 1}, "dimensions_of_bonding": 0, "is_polar": false, "nearest_neighbours_Å": {"H–O": 0.98, "C–H": 1.08, "C–O": 1.23, "B–O": 1.36, "C–C": 1.38}, "neighbours": {"C1, C5, C6 and C7": "1 H at 1.08 to 1.09 Å and 2 C at 1.38 to 1.40 Å (C–C–C 119 to 122°)", "C2": "2 C at 1.40 Å (117° apart) and 1 B at 1.57 Å", "C3": "1 H at 1.11 Å, 1 O at 1.23 Å and 1 C at 1.45 Å (O–C–C 125°)", "C4": "3 C (2 at 1.40 and 1 at 1.45 Å)", "H1 and H4": "1 O at 0.98 Å, facing 1 O at 1.72 to 1.74 Å (O–H···O 156 to 175°)", "H2, H3, H5, H6 and H7": "1 C at 1.08 to 1.11 Å", "B": "2 O at 1.36 and 1.37 Å (118° apart) and 1 C at 1.57 Å", "O1 and O2": "1 H at 0.98 Å and 1 B at 1.36 to 1.37 Å", "O3": "1 C at 1.23 Å"}, "lowest_mixture_of_other_formulas": [{"formula": "H3BO3", "space_group": "P3_2", "share_of_atoms": 0.389, "formation_energy_eV_per_atom": -1.633, "structure_is_from": "the Materials Project"}, {"formula": "C", "share_of_atoms": 0.333}, {"formula": "CH4", "space_group": "I-43m", "share_of_atoms": 0.278, "formation_energy_eV_per_atom": -0.258, "structure_is_from": "the Materials Project"}], "energy_above_that_mixture_meV_per_atom": 212}, "measured": ["Measured at 100 K: a = 22.635 Å, b = 3.733 Å, c = 17.126 Å and β = 102.05° (Zarychta et al., Acta Crystallographica C, 2004; COD 2013944). The relaxed volume is 5.0% smaller. In the measured cell, the relaxed fractional coordinates put every atom but H within 0.13 Å of its measured place, and every H within 0.21 Å. A measured place of H is often rough, above all where it was found with X-rays, which hardly see H and put it too near the atom that it is bonded to."], "notes_on_the_results": {"notes": ["DFT reaches this structure both by itself and after a learned potential has taken the relaxation's first steps. No distortion of lower symmetry was looked for, except any that an order of spins or orbitals brings, so the crystal may be unstable against one.", "The strongest bonds, judged by their lengths, form separate C₇H₇BO₃ groups, and the shortest contact between those is H–O at 1.72 Å. Between atoms other than H it is O–O at 2.65 Å.", "No moments survive from a start with parallel spins.", "The band gap is indirect, from Γ to the zone-boundary point k = (0.5, 0.5, 0). The least direct gap lies at the zone-boundary point k = (0.5, 0.5, 0). Here k is in the reciprocal axes of the conventional cell."]}, "run_times": {"relaxation_and_ground_state": ["The learned potential PET-MAD, first guess at the structure, which DFT may not use (72 atoms): 30 s on 4 vCPUs (AMD EPYC).", "r²SCAN+rVV10 single point, 2 runs (72 atoms, 20 k-points, spin-polarised): 30 to 33 s each on 16 vCPUs (Intel Xeon).", "r²SCAN+rVV10 relaxation, 6 runs (72 atoms): from 8 s (12 k-points, 5 steps) to 74 s (20 k-points, 13 steps) on 16 vCPUs, summing to 2.5 min.", "r²SCAN+rVV10 single point with band energies, 2 runs (72 atoms, 20 k-points): 12 s (bands at 51 k-points) and 41 s (bands at 36 k-points) on 16 vCPUs.", "Together these used 73 vCPU-minutes."]}}